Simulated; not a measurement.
{"formula": "Pb2AcInTe4", "space_group": "I-4m2", "property": "relaxed structure and formation energy", "method": {"name": "r²SCAN+rVV10", "program": "dft", "known_error": "On compounds with a large volume per atom in our tests, it missed measured formation enthalpies by 0.06 eV per atom and volumes by 1.7% on average."}, "notes": ["A learned potential took the relaxation's first steps, and DFT finished it. No distortion of lower symmetry was looked for, except any that an order of spins or orbitals brings, so the crystal may be unstable against one.", "The values with spin–orbit coupling rest on a further run, with no atom moved. All the others leave it out. In our tests on four compounds of Pb, formation energies lay 0.12 eV per atom below measured enthalpies on average without the coupling, and 0.03 below with it.", "The hull is built from a list of measured and predicted phases of these elements, in the same method. Most of those were relaxed by a learned potential and then loosely by DFT, which in a few left the potential's cell as it was.", "Without spin–orbit coupling, which lowers free atoms of Tl, Pb, Bi and Po, the cohesive energy is too high.", "A label such as Pb1 counts that element's sites, in the structure's order.", "The formation energy is relative to fcc Pb, fcc In, fcc Ac and trigonal Te.", "Our list of phases has no other structure of this formula, so none was compared.", "Actinium has no stable isotope, so this crystal is radioactive."], "caution": "Some of these results are doubtful; see the notes after them.", "values": {"formation_energy_eV_per_atom": -0.837, "energy_above_hull_meV_per_atom": 63, "cohesive_energy_eV_per_atom": 3.68, "band_gap_eV": 0.0, "states_at_fermi_level_per_eV_per_atom": 0.03, "unenhanced_sommerfeld_coefficient_mJ_per_K2_per_mol_of_atoms": 0.07, "density_g_per_cm3": 7.35, "volume_Å3_per_atom": 35.78, "magnetic_order": "none", "formation_energy_with_spin_orbit_eV_per_atom": -0.793, "band_gap_with_spin_orbit_eV": 0.0, "states_at_fermi_level_with_spin_orbit_per_eV_per_atom": 0.05, "dimensions_of_bonding": 3, "is_polar": false, "nearest_neighbours_Å": {"Pb–Te": 3.26, "Ac–Te": 3.3, "In–Te": 3.3}, "neighbours": {"Pb1": "6 Te (2 at 3.26 and 4 at 3.30 Å) [PbTe₆ octahedron]", "Pb2": "6 Te (2 at 3.26 and 4 at 3.30 Å) [PbTe₆ octahedron]", "In": "6 Te (4 at 3.30 and 2 at 3.31 Å) [InTe₆ octahedron]", "Ac": "6 Te (4 at 3.30 and 2 at 3.31 Å) [AcTe₆ octahedron]", "Te1": "3 Pb (1 at 3.26 and 2 at 3.30 Å), 2 Ac at 3.30 Å and 1 In at 3.31 Å", "Te2": "3 Pb (1 at 3.26 and 2 at 3.30 Å), 2 In at 3.30 Å and 1 Ac at 3.31 Å"}, "lowest_mixture_of_other_formulas": [{"formula": "PbTe", "space_group": "Fm-3m", "share_of_atoms": 0.5, "formation_energy_eV_per_atom": -0.489, "structure_is_from": "the Materials Project"}, {"formula": "Ac2Te3", "space_group": "Pnma", "share_of_atoms": 0.312, "formation_energy_eV_per_atom": -1.921, "structure_is_by_analogy": true}, {"formula": "In4Te3", "space_group": "Pnnm", "share_of_atoms": 0.146, "formation_energy_eV_per_atom": -0.377, "structure_is_from": "the Materials Project"}, {"formula": "In", "share_of_atoms": 0.042}], "energy_above_that_mixture_meV_per_atom": 63}, "structure": {"cell": {"a": 6.603, "c": 13.133}, "sites": [["Pb", "2a", 0, 0, 0], ["Pb", "2c", 0, 0.5, 0.25], ["In", "2b", 0, 0, 0.5], ["Ac", "2d", 0, 0.5, 0.75], ["Te", "4e", 0, 0, 0.248], ["Te", "4f", 0, 0.5, 0.0019]], "relaxed_in": "r²SCAN+rVV10", "before_relaxation": {"source": "a calculated one from the Alexandria database", "space_group": "I-4m2", "cell": {"a": 6.666, "c": 13.247}, "sites": [["Pb", "2a", 0, 0, 0], ["Pb", "2c", 0, 0.5, 0.25], ["In", "2b", 0, 0, 0.5], ["Ac", "2d", 0, 0.5, 0.75], ["Te", "4e", 0, 0, 0.2473], ["Te", "4f", 0, 0.5, 0.0004]]}}, "notes_on_the_results": {"notes": ["The states at the Fermi level are averaged over about 0.1 eV. Its bands overlap so little that this average may be what gives it most of them, so they and the Sommerfeld coefficient are only rough.", "Through its 6 Te, Pb1 shares edges with 4 Pb, 4 In and 4 Ac, and corners with 4 Pb (Pb–Te–Pb 179°) and 2 In. Through its 6 Te, Pb2 shares edges with 4 Pb, 4 In and 4 Ac, and corners with 4 Pb (Pb–Te–Pb 179°) and 2 Ac. Through its 6 Te, In shares edges with 8 Pb and 4 Ac, and corners with 2 Pb and 4 In (In–Te–In 179°). Through its 6 Te, Ac shares edges with 8 Pb and 4 In, and corners with 2 Pb and 4 Ac (Ac–Te–Ac 179°).", "No moments survive from a start with parallel spins.", "Any gap is under 0.05 eV, as the valence and conduction bands touch or nearly do.", "With spin–orbit coupling it has no gap, as the valence and conduction bands overlap by at least 0.09 eV.", "Its bands, in r²SCAN+rVV10, touch or overlap only slightly, and that functional can close a real gap."]}, "run_times": {"relaxation_and_ground_state": ["The learned potential PET-MAD, first guess at the structure, which DFT may not use (8 atoms): 10 s on 4 vCPUs (AMD EPYC).", "r²SCAN+rVV10 single point, 4 runs (8 atoms): from 30 s (147 k-points, light settings) to 84 s (32 k-points, spin-polarised) on 4 vCPUs (Intel Xeon), summing to 3.9 min.", "r²SCAN+rVV10 relaxation (8 atoms, 75 k-points, 8 steps): 4.3 min on 4 vCPUs (Intel Xeon).", "r²SCAN+rVV10 relaxation (8 atoms, 392 k-points, 4 steps): 86 s on 16 vCPUs (Intel Xeon).", "r²SCAN+rVV10 single point with band energies, 2 runs (8 atoms, 75 k-points): 32 s (bands at 62 k-points) and 1.9 min (bands at 279 k-points) on 16 vCPUs (Intel Xeon).", "r²SCAN+rVV10 single point with band energies (8 atoms, 75 k-points, bands at 12 k-points): 50 s on 4 vCPUs (Intel Xeon).", "r²SCAN+rVV10 single point with density of states (8 atoms, 75 k-points, 600-point k-mesh for the density of states): 88 s on 4 vCPUs (Intel Xeon).", "r²SCAN+rVV10+SOC single point with density of states (8 atoms, 75 k-points, 600-point k-mesh for the density of states): 1.8 min on 16 vCPUs (Intel Xeon).", "r²SCAN+rVV10+SOC single point with band energies (8 atoms, 75 k-points, bands at 11 k-points): 37 s on 16 vCPUs (AMD EPYC).", "Together these used 2.4 vCPU-hours."]}}